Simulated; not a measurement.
{"series": "Loss of NMe2 from M(NMe2)3(acac) as a radical, in the gas", "what_changes": "the central atom, M", "about": "These values are gathered from the members' own records, and the series may have further members that aren't given here. A pair of members is compared in the methods that have both. The methods disagree on it if two put it in opposite orders, each by more than any stated margin, and it's otherwise too close to tell if one is within that margin. Signs are counted likewise. A percentage is null where the mean size is within the margin. Agreement between methods doesn't show that they're right.", "quantities": [{"quantity": "the reaction's enthalpy at 298 K, in kJ/mol", "methods_and_checks": [{"for": ["Ti(NMe2)3(acac)", "Zr(NMe2)3(acac)", "Hf(NMe2)3(acac)"], "about": "Single points, in Gaussian bases, on PBE0-D3(BJ) structures, with shared vibrational and spin–orbit terms. CCSD(T) is in a triple-zeta basis, with MP2's correction to quadruple zeta. A member may never have been made. The check that follows covers only the members that are marked as within it. On 30 measured transition metals' bond enthalpies (nearly all to F, Cl or methyl, and none of them to Zr or Hf), ωB97M-V is off by a mean of 18 kJ/mol (4.8%), and passes the marks that were set beforehand."}, {"for": ["Si(NMe2)3(acac)"], "about": "Single points, in Gaussian bases, on PBE0-D3(BJ) structures, with shared vibrational and spin–orbit terms. CCSD(T) is in a triple-zeta basis, with MP2's correction to quadruple zeta. A member may never have been made. The check that follows covers only the members that are marked as within it. On 36 measured main-group bond enthalpies (nearly all to H, halogens or alkyls, and none of them to Ga or In), ωB97M-V is off by a mean of 10 kJ/mol (3.1%), and passes the marks that were set beforehand."}], "members": [{"member": "Ti(NMe2)3(acac)", "ωB97M-V": 254.5, "PBE0-D3(BJ)": 225.3, "r²SCAN-D4": 216.1, "ωB97M(2)": 270.4}, {"member": "Zr(NMe2)3(acac)", "ωB97M-V": 308.2, "PBE0-D3(BJ)": 278.4, "r²SCAN-D4": 268.9, "ωB97M(2)": 315.8}, {"member": "Hf(NMe2)3(acac)", "ωB97M-V": 312.9, "PBE0-D3(BJ)": 282.8, "r²SCAN-D4": 273.0, "ωB97M(2)": 321.3}, {"member": "Si(NMe2)3(acac)", "ωB97M-V": 205.4, "PBE0-D3(BJ)": 184.9, "r²SCAN-D4": 168.5, "ωB97M(2)": 212.3, "CCSD(T)": 204.5}], "agreement": {"margin": 4.0, "all methods": {"on_each_member's_sign": {"agree": 4, "disagree": 0}, "on_each_pair's_order": {"agree": 6, "disagree": 0}}, "PBE0-D3(BJ) against ωB97M-V": {"on_each_member's_sign": {"agree": 4, "disagree": 0}, "on_each_pair's_order": {"agree": 6, "disagree": 0}, "mean_difference": -27.4, "mean_absolute_difference_as_percent_of_the_mean_size": 10.1, "mean_absolute_difference_in_changes_between_members_as_percent_of_their_mean_size": 7.8}, "r²SCAN-D4 against ωB97M-V": {"on_each_member's_sign": {"agree": 4, "disagree": 0}, "on_each_pair's_order": {"agree": 6, "disagree": 0}, "mean_difference": -38.6, "mean_absolute_difference_as_percent_of_the_mean_size": 14.3, "mean_absolute_difference_in_changes_between_members_as_percent_of_their_mean_size": 2.6}, "ωB97M(2) against ωB97M-V": {"on_each_member's_sign": {"agree": 4, "disagree": 0}, "on_each_pair's_order": {"agree": 6, "disagree": 0}, "mean_difference": 9.7, "mean_absolute_difference_as_percent_of_the_mean_size": 3.6, "mean_absolute_difference_in_changes_between_members_as_percent_of_their_mean_size": 7.4}}}, {"quantity": "the length of the bond that breaks, in Å", "methods_and_checks": ["Relaxed in PBE0-D3(BJ), in the DFT code. On 33 measured gas-phase bond lengths, PBE0-D3(BJ) is off by a mean of 0.009 Å (0.5%), and passes the marks that were set beforehand."], "members": [{"member": "Ti(NMe2)3(acac)", "PBE0-D3(BJ)": 1.921}, {"member": "Zr(NMe2)3(acac)", "PBE0-D3(BJ)": 2.059}, {"member": "Hf(NMe2)3(acac)", "PBE0-D3(BJ)": 2.046}, {"member": "Si(NMe2)3(acac)", "PBE0-D3(BJ)": 1.704}]}]}